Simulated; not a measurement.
{"formula": "NbFeSb", "space_group": "F-43m", "property": "relaxed structure and ground state", "method": {"name": "AM05", "program": "VASP 6.6.1", "in_general": "The crystal is relaxed with density functional theory in VASP, a plane-wave PAW code, using AM05, a GGA functional, with spin. DFT starts from a learned potential's guess (PET-MAD or PET-OMat) where that lies near the starting structure, and from the starting structure too where the guess goes far. A few collinear magnetic orders are tried wherever a moment survives, and the relaxation keeps the starting symmetry unless such an order lowers it. All this is at 0 K, for perfectly ordered crystals, without zero-point energy, spin–orbit coupling, a Hubbard U or long-range dispersion forces. VASP gives the energies, forces and stresses, and our own optimiser moves the atoms and the cell, with the stress corrected for the finite cutoff."}, "structure": {"cell": {"a": 5.879}, "sites": [["Nb", "4a", 0, 0, 0], ["Fe", "4c", 0.25, 0.25, 0.25], ["Sb", "4b", 0.5, 0.5, 0.5]], "relaxed_in": "AM05", "starting_structure": "a calculated one from the Materials Project", "before_relaxation": {"space_group": "F-43m", "cell": {"a": 5.941}, "sites": [["Nb", "4a", 0, 0, 0], ["Fe", "4c", 0.25, 0.25, 0.25], ["Sb", "4b", 0.5, 0.5, 0.5]]}}, "values": {"volume_Å3_per_atom": 16.94, "density_g_per_cm3": 8.84, "formation_energy_eV_per_atom": -0.39, "band_gap_eV": 0.52, "least_direct_gap_eV": 1.23, "magnetic_order": "none"}, "notes_on_the_results": {"notes": ["Relaxed NbFeSb: space group F-43m, 3 atoms in the primitive cell, 16.94 Å³ per atom, 8.84 g/cm³", "Neighbours: Nb has 4 Fe at 2.55 Å and 6 Sb at 2.94 Å. Fe has 4 Nb at 2.55 Å and 4 Sb at 2.55 Å. Sb has 4 Fe at 2.55 Å and 6 Nb at 2.94 Å.", "Formation energy: −0.390 eV per atom, from bcc Nb (space group Im-3m), hcp Fe (space group P6_3/mmc, antiferromagnetic in AM05, unlike the real metal; AM05 puts this form 46 meV per atom lower than bcc Fe) and rhombohedral Sb (space group R-3m).", "Magnetism: no moments survive from a start with parallel spins.", "Band gap (AM05): 0.52 eV, indirect, from L to X. The least direct gap is 1.23 eV, at X."]}, "run_times": {"this_calculation": ["VASP, AM05 single point, 3 runs (3 atoms): from 14 s (8×8×8 k-mesh) to 25 s (5×5×5 k-mesh, spin-polarised, light settings) on 16 vCPUs, summing to 60 s.", "The learned potential PET-OMat, finite-difference Hessian to precondition DFT's relaxation (3 atoms): 8 s on 4 vCPUs (AMD EPYC).", "VASP, AM05 relaxation (3 atoms, 6×6×6 k-mesh, 3 steps): 37 s on 16 vCPUs (Intel Xeon).", "VASP, AM05 single point with band energies (3 atoms, 7×7×7 k-mesh, bands at 118 k-points): 37 s on 16 vCPUs (Intel Xeon).", "Together these used 36 vCPU-minutes."]}}